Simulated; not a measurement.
{"fragment": "SiH2I", "formula": "SiH2I", "covered_by": "(Cp)*, 3 in the cell, or 1.9 a nm²", "abbreviations": {"Cp": "cyclopentadienyl, C5H5"}, "face": "CoSi(100)", "about": "Part of a network of reactions for the thermal atomic layer deposition of CoSi on itself. The slab was cut from the crystal at rev-vdW-DF2's lattice (a = 4.419 Å), and is 7.5 Å thick, with its lowest 50% of atoms held and Co and Si outermost. In rev-vdW-DF2 it had the lowest surface energy, by only 1 to 3%, of 29 endings of 6 low-index faces that aren't polar, each in its smallest cell, at chemical potentials midway between those of the film's equilibria with its two neighbouring solids. In rev-vdW-DF2's tests of this slab with Cl, CO and an adatom, a finer k-mesh than the energies' moved an energy of adsorption by up to 0.008 eV (0.5%), a wider cell (where the site was the same) by 0.005 eV (0.3%), and more held layers by 0.01 eV (0.7%), where the percentages are of those energies' mean size. The clean slab has no moment in rev-vdW-DF2, but r²SCAN+rVV10 has a magnetic state that is 20 meV an atom lower, which isn't used.", "method": "Plane-wave PAW DFT in our DFT code. rev-vdW-DF2 made the structures and vibrations, from starts that learned potentials proposed, and r²SCAN+rVV10, optB88-vdW and RPBE are single points on those structures. optB88-vdW is close kin to rev-vdW-DF2, so their agreement shows little. RPBE has no dispersion, so it binds large fragments too weakly, to the slab and to each other. A star marks what is adsorbed. Energies are electronic, with no zero-point energy unless they say so. PET-MAD ran with D3 dispersion. The slab is Co64Si64, with its lowest 64 atoms held, in a cell of 1.56 nm² by 25 Å, with a dipole correction. Its k-mesh is 2×2 shifted for structures and 2×2 shifted for energies, which are extrapolated from a Gaussian smearing of 0.2 eV. Each energy had a search for lower electronic states. rev-vdW-DF2's also tested for a magnet, and the other methods have spin only where it found one. In a bond or a structure the slab's atoms are marked (s) and the layer's (l), and z is from the slab's highest atom under the layer alone. Atoms count as bonded within 1.22 times the sum of their covalent radii plus 0.1 Å, and hollows of different stacking aren't told apart. Wavenumbers are with the slab held still, so by the reduced mass the stretch of a bond to one of its atoms is too low, by up to about half where that atom is much the lighter. The layer is held still too, so the stretch of a heavy atom's bond to one of its light atoms can be several times too low. The layer's copies are spectators, and whatever the equation names is added to them. Every structure has that same count, which stay whole on the slab but are arranged anew, and its energy is taken against the layer alone, as its own search arranged it, which needn't be the lowest way. What is added can squeeze the spectators into the rest of a small cell, which can cost more than on a wide face at this coverage. Only a metal atom that is added, bare or in a complex, may bond to spectators, and not if one of its ligands is their like. Any other bond to one counts as another species, and so as another step. Whether such a layer would form, or last at a process's temperature, isn't tested here.", "the_layer_alone_in_rev-vdW-DF2": {"copies_by_their_bonds": {"C to 1 Co (×2); C to 1 Si": 3}}, "known_errors": ["Against 9 binding energies of H, O and small molecules on Ru, Rh and Ir, derived from measurements, the mean absolute error was 0.33 eV (29% of the mean size) in rev-vdW-DF2, 0.49 (43%) in r²SCAN+rVV10, 0.33 (29%) in optB88-vdW and 0.29 (25%) in RPBE. In rev-vdW-DF2, all of them were too strong. RPBE's error is mostly that of NH₃ and two alkanes, which it binds too weakly or not at all. In rev-vdW-DF2, 7 differences between them of over 0.2 eV (0.61 on average) were 25% off, and 100% had the right sign. So rev-vdW-DF2 missed our pass mark (0.2 eV and 25%, with differences under 50% off and 85% right in sign). Trends between faces are barely tested. No measured case had a halogen, a precursor or a large ligand, or was on Mo or a compound.", "That check is of clean faces. Among spectators only two values were checked, water's binding among O on Ru and CO's barrier to burning among O on Rh (with 0.44 of a layer, against the measured 0.5), and the mean absolute error was 0.18 eV (20% of the mean size) in rev-vdW-DF2, 0.33 (37%) in r²SCAN+rVV10, 0.18 (21%) in optB88-vdW and 0.27 (30%) in RPBE. These are too few for a pass.", "A lower arrangement may exist. A fragment that is no step's reactant has seldom had such a start.", "Of 161 random states and tops on covered faces, a search twice as long from another seed found one lower by over 0.1 eV for 29 (18%), by 1.12 eV at most, and only a higher one for 25. It found one for 1 of the 2 that had none.", "In 14 random cases with no spin in the narrower cells, VASP's r²SCAN+rVV10 gave the saddles' heights over their two ends within 0.008 eV of this program's on average (1.0% of their mean size), and 0.04 eV at worst."], "search": "The learned potential PET-MAD relaxed 72 starts, and then 32 changes to the lowest. Some were set aside, as it broke up (12 starts); it bonded to a spectator (6 starts). Another learned potential relaxed the lowest again. DFT relaxed 4 of the proposed structures.", "reaction": "SiH4(g) + HI(g) → SiH2I* + 1.5 H2(g)", "its_energy_eV": {"covered": {"rev-vdW-DF2": -2.62, "r²SCAN+rVV10": -2.89, "optB88-vdW": -2.47, "RPBE": -1.51, "range": "1.38 eV, 58% of their mean size (0.42 eV without RPBE)", "signs": "agree"}, "clean": {"rev-vdW-DF2": -2.73, "r²SCAN+rVV10": -3.03, "optB88-vdW": -2.54, "RPBE": -1.78}}, "rise_from_the_clean_face_eV": {"rev-vdW-DF2": 0.11, "r²SCAN+rVV10": 0.13, "optB88-vdW": 0.07, "RPBE": 0.27, "range": "0.20 eV, 138% of their mean size (0.06 eV without RPBE)", "signs": "agree"}, "in_rev-vdW-DF2": {"bonded": "Si to 2 Co and 2 Si; H to 1 Co; I to 1 Co", "bonded_on_the_clean_face": "Si to 2 Co and 2 Si; H to 1 Co; I to 1 Co and 1 Si", "bonds_to_the_slab_Å": {"Si1–Co(s)": [2.22, 2.28], "Si1–Si(s)": [2.72, 2.74], "H3–Co(s)": [1.58], "I4–Co(s)": [2.72]}, "own_bonds_Å": {"Si1–H2": 1.5, "Si1–H3": 1.79, "Si1–I4": 2.67}, "bader_charge_e": -0.0, "bader_charges_e": {"Si1": 1.35, "H2": -0.62, "H3": -0.37, "I4": -0.37}, "work_function_eV": {"the_layer_alone": 4.33, "with_it": 4.34}, "wavenumbers_cm-1": "49 63 86 214 221 329 442 550 653 793 1647 2078", "to_the_nearest_spectators_Å": ["I4–H(l) 2.88", "I4–H(l) 3.21", "I4–H(l) 4.41"], "structure_Å": "Si1 0.00 0.00 1.25; H2 0.95 0.48 2.31; H3 0.23 -1.75 1.54; I4 -2.27 0.67 2.49; Co(s) -0.41 0.67 -0.89; Si(s) 1.77 -0.26 -0.82; Si(s) -2.05 -0.95 -0.26; Co(s) 0.16 -1.80 -0.04; Co(s) -2.93 1.19 -0.10; H(l) -0.89 3.16 2.08; H(l) -5.48 0.81 2.74; H(l) -4.81 4.27 2.32"}, "notes": ["Some of the clean face's values are from a cell of another width."], "run_times": ["a search for a fragment's layers with the learned potential PET-MAD (228 atoms): 5,561 s on 16 vCPUs (AMD EPYC).", "anneals by molecular dynamics, and relaxations with a learned potential, and not DFT (158 atoms): 165 s on one shared H100.", "relaxations with a learned potential, and not DFT, 2 runs (158 to 162 atoms): 1 to 2 s each on one shared H100.", "rev-vdW-DF2 relaxation of a slab in our DFT code, 8 runs (158 to 162 atoms): 193 to 400 s each on 16 vCPUs (AMD EPYC).", "rev-vdW-DF2 single point on a slab in our DFT code, with a search for lower electronic states, 4 runs (158 to 162 atoms): 77 to 3,069 s each on 16 vCPUs (AMD EPYC, Intel Xeon).", "a search for a fragment's poses with the learned potential PET-MAD (132 atoms): 413 s on 16 vCPUs (Intel Xeon).", "a search for a fragment's poses among spectators with the learned potential PET-MAD (162 atoms): 668 s on 16 vCPUs (AMD EPYC).", "r²SCAN+rVV10 single point on a slab in our DFT code, with a search for lower electronic states, 2 runs (158 to 162 atoms): 266 to 296 s each on 16 vCPUs (AMD EPYC).", "optB88-vdW single point on a slab in our DFT code, with a search for lower electronic states, 2 runs (158 to 162 atoms): 69 to 86 s each on 16 vCPUs (AMD EPYC, Intel Xeon).", "RPBE single point on a slab in our DFT code, with a search for lower electronic states, 2 runs (158 to 162 atoms): 46 to 49 s each on 16 vCPUs (AMD EPYC).", "rev-vdW-DF2 force constants of an adsorbate by finite differences in our DFT code (162 atoms): 1,341 s on 16 vCPUs (Intel Xeon)."]}